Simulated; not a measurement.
{"film": "amorphous In–Zn oxide (In:Zn = 1:2)", "defect": "an oxygen vacancy", "method": "Plane-wave PAW DFT in VASP 6.6.1, with the potentials In_d, Ga_d_GW, Zn, O and H, at 450 eV, in a periodic amorphous cell of about 72 metal atoms, made self-consistent at the one k-point (¼, ¼, ¼). Each run begins with a rough one in PBEsol, which in a charged cell gives a BRMIX warning, as it starts from neutral atoms. Every run is a single point at a structure that r²SCAN relaxed in our DFT code, in a cell that a learned potential had quenched. A defect's structure is a minimum from a search about one site. It needn't be the lowest there, nor its charge the stable one. The cell has one defect for about 100 O, and a uniform background cancels any charge. Its O are matched to the perfect film's by the least movement, which also names any vacant site, and a distance from the defect is from the nearest of that site and its H. r²SCAN and LAK are meta-GGAs, and HSE06 is a screened hybrid. A quadrupole coupling, as NMR sees it, is C_Q = eQV_zz/h, where V_zz is the largest principal value in size of the electric field gradient at the nucleus, with the atoms at rest and no spin. η is that tensor's asymmetry, from 0 to 1, and near 1 the sign of C_Q means little. Q is 2.85783 for ²H, −25.58 for ¹⁷O, 772 for ¹¹⁵In, 107 for ⁷¹Ga and 122 for ⁶⁷Zn, in mb (Pyykkö, Mol. Phys. 116, 1328, 2018), the last good to 8%. The cores are frozen, so their polarisation is left out. The atoms described are any H, any hydroxyl's O, the nearest metal to any H on metal and, where electrons are trapped, the nearby metal or pair of metals whose spheres gain most s electrons in r²SCAN. Beside an H, those must also match the metals that hold the electrons in our DFT code. If that leaves no O or no metal, the most changed one is added, which is that within 4 Å whose 1s level the defect moves most, up or down. In, Ga and Zn count as bonded to O within 2.65, 2.35 and 2.5 Å, and to H within 2.45, 2.2 and 2.25, and H to O within 1.3.", "film's_making": "The film is modelled by 7 cubic, periodic and stoichiometric cells of 156 atoms, with no surface and no hydrogen of their own. A learned potential cooled each from a melt, at 10 K/ps from 1,900 to 700 K, at no pressure. 1 more of this film's cells was dropped for beginning to crystallise. r²SCAN relaxed the cells to zero pressure, though a cube keeps a shear stress of about 1 GPa, and aged them: it put a vacancy (neutral, and +2) or a proton at each O, or a hydride beside each metal atom, relaxed, undid that and relaxed again, and kept any form that was over 0.04 eV lower with no O–O or metal–metal bond. A wider search can still find lower ones. A sputtered or ALD film isn't made so, and its structure may differ.", "known_errors": "Against PySCF's r²SCAN with all electrons in 11 small molecules, the gradients at In, Ga and Zn were on average 10 to 12% too small with the usual potentials, and 2 to 4% with semicore ones, which free the next s and p shells. With either they were about 4% too small at O, and 3% too large at H. In four cells of amorphous InGaZnO₄, semicore potentials raised In's by 10%, Ga's by 9% and Zn's by 4%. No value here is corrected for that. In five defects' cells with the usual potentials, a cutoff of 600 eV or four k-points moved an element's in r²SCAN by under 1% on average. No larger cell was tried, and no second code has repeated a film.", "lab_check": "Against seven measured couplings of Zn, Ga and O in crystalline oxides and hydroxides, r²SCAN's median miss was 20%, which misses our bar of 15%, LAK's 20% and HSE06's 18%. r²SCAN's were 20 to 26% too small at three Ga, 43% at the one Zn, and up to 17% too large at three O. With semicore potentials, which we tried afterwards, its median miss was 18%. We found none at In or H, or in a film.", "series": "Quadrupole couplings: oxygen vacancies in amorphous In–Zn oxide (In:Zn = 1:2)", "cell": {"name": "cell 7, site 103", "atoms_with_no_defect": "In24 Zn48 O84", "side_Å": 12.44, "film's_density_g/cm³": 6.17}, "charge": "+2", "metals_about_the_vacant_site_in_the_perfect_film": "In2Zn2", "atoms_within_4_Å_of_the_defect_or_described_below,_by_their_numbers_in_this_cell,_xyz_in_Å": "the vacant site: 0.00 0.00 0.00; O 79: -0.52 0.50 1.39; O 88: 1.27 -0.59 -0.92; Zn 51: -0.59 -1.10 -1.42; In 8: 1.07 -1.22 1.08; Zn 26: 1.15 1.48 -0.66; O 124: -0.58 1.95 -1.35; In 4: -1.93 1.52 0.14; O 141: -2.31 -0.42 -0.97; Zn 33: 0.83 1.79 2.27; O 118: 2.39 0.12 1.85; Zn 30: -1.46 -0.69 2.69; O 82: -0.20 -2.20 2.37; O 119: 1.43 2.89 0.70; O 87: -0.26 -0.55 -3.29; O 136: -0.38 -3.11 -1.71; O 129: 2.60 1.56 -1.97; In 13: 2.00 -0.29 -3.02; O 104: 1.88 -3.11 0.39; Zn 68: -3.30 -1.62 0.28; Zn 39: 1.52 -3.28 -1.52", "nuclei": [{"nucleus": "¹⁷O of atom 88", "is": "the most changed O within 4 Å", "neighbours_(and_how_many_O_each_metal_has)": "Zn at 1.99 Å (4 O), Zn at 2.09 Å (4 O), In at 2.10 Å (5 O), In at 2.25 Å (6 O)", "from_the_defect_Å": 1.68, "in_the_perfect_film": "Zn at 1.90 Å (5 O), Zn at 1.99 Å (5 O), In at 2.12 Å (6 O), In at 2.27 Å (5 O)", "moved_from_there_Å": 1.19, "in_the_perfect_film_in_r²SCAN": {"C_Q_MHz": 1.46, "η": 0.45}, "C_Q_MHz": {"r²SCAN": -2.82, "LAK": -2.69, "HSE06": -3.05}, "η": {"r²SCAN": 0.17, "LAK": 0.17, "HSE06": 0.15}}, {"nucleus": "¹¹⁵In of atom 8", "is": "the most changed metal within 4 Å", "neighbours": "O at 2.03, 2.06, 2.10, 2.17 and 2.36 Å; nearest metal Zn at 3.00 Å", "from_the_defect_Å": 1.95, "in_the_perfect_film": "O at 2.02, 2.05, 2.11, 2.12 and 2.27 Å; nearest metal Zn at 3.04 Å", "moved_from_there_Å": 0.27, "in_the_perfect_film_in_r²SCAN": {"C_Q_MHz": 108, "η": 0.85}, "C_Q_MHz": {"r²SCAN": 256, "LAK": 253, "HSE06": 270}, "η": {"r²SCAN": 0.82, "LAK": 0.82, "HSE06": 0.82}}], "other_atoms_within_4_Å": {"columns": "the atom (and its neighbours), its distance from the defect in Å, C_Q in MHz in the perfect film in r²SCAN, the same here in r²SCAN, LAK and HSE06, and η here in r²SCAN", "rows": ["O 79 (In2Zn2, was InZn3) 1.57 -2.71 -2.46 -2.37 -2.66 0.80", "Zn 51 (4 O) 1.89 -14.0 -18.6 -18.8 -19.3 0.30", "Zn 26 (4 O) 1.99 -15.5 21.5 22.0 21.8 0.44", "O 124 (In2Zn, was In2Zn2) 2.44 2.75 4.02 3.78 4.27 0.35", "In 4 (5 O, was 6 O) 2.46 -211 -194 -193 -207 0.29", "O 141 (In2Zn2) 2.54 -3.04 2.08 2.05 -2.18 0.97", "Zn 33 (5 O, was 4 O) 3.01 30.9 16.6 17.0 16.7 0.33", "O 118 (In2Zn2, was In2Zn) 3.03 3.24 -3.03 -2.81 -3.27 0.69", "Zn 30 (4 O) 3.14 -11.9 12.1 12.4 12.6 0.78", "O 82 (In2Zn) 3.24 4.65 3.93 3.62 4.17 0.47", "O 119 (InZn3) 3.30 1.95 2.12 2.02 2.23 0.20", "O 87 (In2Zn2) 3.35 2.86 3.23 3.09 3.37 0.29", "O 136 (InZn3) 3.57 -1.97 -1.96 -1.86 -2.05 0.56", "O 129 (In3Zn) 3.62 2.83 2.73 2.55 2.89 0.80", "In 13 (6 O) 3.64 -174 170 170 179 0.60", "O 104 (In2Zn2) 3.66 2.38 1.37 1.25 1.51 0.43", "Zn 68 (4 O) 3.68 16.6 -12.0 -12.3 -12.6 0.80", "Zn 39 (4 O, was 5 O) 3.92 15.9 26.7 27.3 27.0 0.46"]}, "run_times": ["r²SCAN ground state, with core levels and field gradients, in VASP, 2 runs (155 to 156 atoms): 590 to 685 s each on 16 vCPUs (AMD EPYC).", "LAK ground state, with core levels and field gradients, in VASP (155 atoms): 755 s on 16 vCPUs (AMD EPYC).", "HSE06 ground state, with core levels and field gradients, in VASP (155 atoms): 2,929 s on 16 vCPUs (AMD EPYC)."]}